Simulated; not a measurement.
{"formula": "Lu2SiO5", "space_group": "C2/c", "property": "Seebeck coefficient against doping and temperature", "of": {"carriers": "holes"}, "method": {"name": "Boltzmann equation at a constant relaxation time, on r²SCAN's bands with spin–orbit coupling", "program": "The DFT code and BoltzTraP2 26.3.1", "known_error": "In our only tests with gaps over 1 eV in r²SCAN, on three oxides and TiCoSb, whose gaps reach 2.2 eV, it fell short of all 14 measured coefficients, typically by a third. Our checks add no k-points between the lines that a note describes, so a value can occasionally be off by several times what they show, above all where many bands cross near an edge, as in a supercell."}, "notes": ["r²SCAN puts lutetium's filled 4f level too high, which may make the holes too heavy. In our tests on 66 wide-gap oxides of Lu, their conductivity mass in r²SCAN was typically 1.5 times that on HSE06's bands, and in 20 it was over twice that.", "Each mass is that of one parabolic band with as many holes and the same conductivity or Seebeck coefficient.", "While one sign of carrier conducts, the coefficient depends on how the relaxation time changes with energy, and not on its length. The second set of values has scattering in proportion to the density of states, which in doped crystals missed measurements by more, nearly always falling short, and sometimes had the wrong sign.", "The highest power factor is sought among the dopings of 10¹⁷ to 10²¹ per cm³ that give the coefficient the carriers' own sign, and leave the Fermi level within 0.5 eV of the gap.", "Doping only moves the Fermi level in the static crystal's bands, which is crude at 10²¹ per cm³. Phonon drag and polarons are left out, and whether the crystal can be so doped or so heated isn't calculated.", "The remaining notes are on the crystal's structure and ground state.", "The gap in r²SCAN is typically 20 to 30% too narrow, by our tests."], "caution": "Some of these results are doubtful; see the notes after them.", "values": {"net_doping_per_cm3": [1e+18, 1e+19, 1e+20, 1e+21], "seebeck_coefficient_microvolt_per_K": {"300 K": [742, 543, 344, 138], "600 K": [762, 564, 364, 156], "900 K": [777, 579, 380, 175]}, "seebeck_coefficient_with_scattering_by_density_of_states_microvolt_per_K": {"300 K": [758, 559, 361, 159], "600 K": [773, 574, 375, 165], "900 K": [780, 582, 382, 176]}, "seebeck_coefficient_by_axis_microvolt_per_K": {"best conducting": {"300 K": [743, 544, 345, 138], "600 K": [761, 563, 363, 155], "900 K": [774, 576, 377, 171]}, "second": {"300 K": [669, 471, 273, 96], "600 K": [785, 587, 391, null], "900 K": [null, null, null, null]}, "third": {"300 K": [null, null, null, null], "600 K": [null, null, null, null], "900 K": [879, 681, 484, 298]}}, "conductivity_over_relaxation_time_1e18_per_ohm_m_s": {"300 K": [0.0056, 0.056, 0.56, 5.2], "600 K": [0.0044, 0.044, 0.44, 4.0], "900 K": [0.0032, 0.032, 0.32, 2.8]}, "conductivity_over_relaxation_time_by_axis_1e18_per_ohm_m_s": {"best conducting": {"300 K": [0.017, 0.17, 1.6, 16], "600 K": [0.013, 0.13, 1.3, 12], "900 K": [0.0093, 0.093, 0.92, 8.3]}, "second": {"300 K": [0.00017, 0.0017, 0.016, 0.096], "600 K": [0.00011, 0.0011, 0.01, null], "900 K": [null, null, null, null]}, "third": {"300 K": [null, null, null, null], "600 K": [null, null, null, null], "900 K": [0.0001, 0.001, 0.01, 0.1]}}, "fermi_level_below_the_valence_band_top_eV": {"300 K": [-0.17, -0.11, -0.05, 0.02], "600 K": [-0.38, -0.26, -0.14, -0.01], "900 K": [-0.61, -0.43, -0.25, -0.06]}, "conductivity_mass_in_electron_masses": {"300 K": [5.0, 5.0, 5.1, 5.4], "600 K": [6.4, 6.4, 6.5, 7.1], "900 K": [8.8, 8.9, 8.9, 10]}, "seebeck_mass_in_electron_masses": {"300 K": [6.8, 6.8, 6.7, 5.4], "600 K": [4.0, 4.0, 3.9, 3.2], "900 K": [3.0, 3.0, 3.0, 2.6]}, "highest_power_factor_over_relaxation_time_1e10_W_per_m_K2_s": {"300 K": 11, "600 K": 10, "900 K": 8.9}, "doping_at_that_power_factor_per_cm3": {"300 K": 6e+20, "600 K": 6e+20, "900 K": 8e+20}, "seebeck_coefficient_at_that_power_factor_microvolt_per_K": {"300 K": 188, "600 K": 200, "900 K": 200}, "gap_of_these_bands_eV": 4.9}, "structure": {"cell": {"a": 14.256, "b": 6.641, "c": 10.225, "beta": 122.16}, "sites": [["Lu", "8f", 0.0371, 0.2438, 0.4675], ["Lu", "8f", 0.1408, 0.1225, 0.8371], ["Si", "8f", 0.1823, 0.4076, 0.3067], ["O", "8f", 0.0177, 0.0969, 0.8976], ["O", "8f", 0.0889, 0.4918, 0.1367], ["O", "8f", 0.1203, 0.2108, 0.325], ["O", "8f", 0.2018, 0.1502, 0.6769], ["O", "8f", 0.202, 0.4281, 0.9367]], "relaxed_in": "r²SCAN", "starting_structure": "a measured one from the Crystallography Open Database"}, "ground_state": {"method": "r²SCAN", "program": "dft", "energy_above_hull_meV_per_atom": 0, "magnetic_order": "none"}, "notes_on_the_results": {"notes": ["The holes are so heavy that they may hop rather than move in bands, which the calculation assumes.", "The bands have a gap of 4.90 eV, against a gap of 5.02 eV without spin–orbit coupling.", "Within 0.3 eV of their top, the valence bands have maxima at Γ (one valley) and at the zone-boundary point k = (0.5, 0.5, −0.5) (one valley, 0.19 eV lower). Here k is in the reciprocal axes of the conventional cell. Valleys with a barrier of under 15 meV between them count as one. Where two bands cross, the interpolation can make the crossing look like a valley.", "The sums count the calculated bands' states within 1.2 eV of the band edges, with BoltzTraP2's limit on the Fermi function's argument (fd._FD_XMAX) set to 60. For the second set, our script finds the mean squared velocity at each energy in bins of 0.005 meV, on up to eight randomly shifted k-meshes.", "BoltzTraP2 interpolated the bands from 486 k-points that symmetry leaves distinct, and misses further points near the edges by about 1 meV. The crystal's lattice planes lie up to 8.7 Å apart, so each k-point near a band edge was put on a line of 12 across the zone, at right angles to those planes. As a check, the sums were repeated with lines of half as many, and with a Fourier series that is smoother from one line to the next, each time with other random shifts. That changes the given tables of Seebeck coefficients and conductivities by 5% or less, with a coefficient's size taken as at least 86 μV/K and at most 500. Any that it changes by over 5%, or doesn't give, is null, as is an axis's coefficient wherever its conductivity is. So is any mass or power factor that rests on one, or itself changes by over 10%, or whose best doping isn't settled.", "The values without an axis are for grains of all orientations side by side. In so low a symmetry the axes are the conductivity's principal ones, which are found anew at each doping and temperature. It can conduct under 5% as well along the second and along the third as it does at best, so the coefficient there is of little use.", "The remaining notes are on the crystal's structure and ground state.", "An estimate puts this formula's other structure higher. It rests on a stored DFT result in the DFT code's r²SCAN."]}, "run_times": {"this_property": ["r²SCAN+SOC single point with band energies, 6 runs (32 atoms, 30 k-points): from 53 s (bands at 14 k-points) to 5.7 min (bands at 122 k-points) on 16 vCPUs, summing to 15 min.", "BoltzTraP2, band interpolation and Boltzmann transport, 3 runs (32 atoms, 39 bands): from 33 s (486 irreducible k-points) to 39 s (285 irreducible k-points) on 4 vCPUs (AMD EPYC), summing to 1.8 min.", "BoltzTraP2, band interpolation and search for valleys (32 atoms, 39 bands, 127 irreducible k-points): 2 s on 4 vCPUs (AMD EPYC).", "Together these used 4.1 vCPU-hours."]}}